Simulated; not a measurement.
{"property": "core-level binding energies and their shifts (XPS)", "surface": "bare W(110)", "species": "HF (hydrogen fluoride), after a reaction on the surface. It is split into F (bonded to the surface's W) and H (bonded to the surface's W). Within the adsorbate 1 F–H bond opened.", "structure_from": "r²SCAN+rVV10 in our DFT code relaxed it, after a search with a learned potential. That search was for the whole adsorbate and met this product on the way, so other products may lie lower, and the barrier to it wasn't calculated. In that functional it lies at -2.18 eV from the clean slab and the free adsorbate.", "series": ["Core levels of the products of the adsorption of the hydrides of C, N, O and F on bare W(110), changing the element", "Core levels of the products of the adsorption of the hydrogen halides on bare W(110), changing the halogen", "Core levels of the products of the adsorption of fluorinating gases on bare W(110), changing the gas", "Core levels of the products of the adsorption of HF on the close-packed faces of bare metals, changing the metal", "Core levels of the products of the adsorption of HF on the metals, nitrides and oxides that meet in selective deposition, changing the surface"], "slab": "The slab was cut from the bulk crystal, with 4 atomic layers. The lowest 2 are held at the bulk's places. Here its cell has 64 W, F and H in all, on 1.13 nm², which makes 0.88 of the added species per nm².", "definition": "A binding energy is the energy that takes one electron out of that atom's core shell, with the other electrons relaxed and the nuclei held, as in the main line of an X-ray photoelectron spectrum (XPS). It counts from the Fermi level. For a shift from a gas, the clean face's work function is added. A shift is this line less the other, so that a positive one is a higher binding energy. Its initial-state part is the change in the depth of the shell's Kohn–Sham level without a hole, and its final-state part is the rest, which is negative where the hole is better screened. Satellites, multiplets and vibrations are left out.", "method": "Plane-wave PAW DFT in VASP 6.6.1, in r²SCAN, RPBE and PBEsol, all on that one structure, with a cutoff of 450 eV, real-space projectors, Gaussian smearing of 0.15 eV, a Γ-centred 3×3 mesh, and the Coulomb kernel cut off across the vacuum. The PAW files are W_sv_GW, F and H. Each energy is the difference of two self-consistent total energies, with and without the hole (ΔSCF). The hole is spherical and has no spin, and the rest of the core is frozen. The runs have no spin. The electron goes to the Fermi level. Our own classical correction, for a charge and its mirror image with the calculated dipole, takes out the repulsion of the hole's periodic images. Charges are Bader's, from critic2, and count the hole's own. They're only a rough guide to a shift, since a hole makes its atom's basin swell, and the border between two atoms of one element moves easily. So a species' gain of Bader electrons overstates what the hole draws from the slab, most of all where its atom is bonded to the surface. A bond here is a distance within about 0.4 Å of the sum of two covalent radii.", "scale": "The calculation gives only differences, so each functional is made to match one measured line of each element, which no shift depends on: F 1s at 694.31 eV in HF gas (as given by Beach, 1985); W 4f7/2 at 31.4 eV from the Fermi level in tungsten (as given by the X-Ray Data Booklet).", "known_errors": "Our lab check was on faces of metals, clean and with atoms or small molecules. r²SCAN missed 19 measured shifts of the substrate's own top atoms by 0.07 eV on average, or 20% of their mean size (RPBE by 0.06 eV and PBEsol by 0.06 eV), and by 0.1 at most, and had the right sign in 15 of the 15 of 0.2 eV or more. It missed 34 binding energies by 0.20 eV on average, or 0.05% (RPBE by 0.26 eV and PBEsol by 0.27 eV), and by 0.7 at most. In a change of those from one species or surface to another it missed by 0.29 eV, or 23% of the changes' mean size. That met our own marks. It had no case like this one, with such a species on this sort of substrate, so these values' errors may be larger. On the molecules by which we chose the PAW files, r²SCAN's shifts differed on average from those of all-electron PySCF, whose whole core relaxes, by 0.03 eV for F (3%; 8 molecules; 0.01 eV in the final-state part alone) and 0.07 eV for W (1%; 4 molecules; 0.03 eV in the final-state part alone). In tests on Al, Cu or Ru, a line moved by 0.02 eV on average and 0.07 at most with the holes twice as far apart, at the same coverage (6 holes, in PBEsol); by 0.01 eV on average and 0.02 at most with a finer k-mesh (6 holes, in PBEsol); by 0.04 eV on average and 0.14 at most with a cutoff of 600 eV and exact projectors (6 holes, in r²SCAN). At the top of a tall species the holes' distance moved one by 0.11 eV. No thicker slab of a metal was tested. No shift of a surface species from a free molecule was checked against measurements, and such a one also has the error of the face's vacuum level. The lines are for this coverage, and include the field of the species in the other cells. In three PBEsol tests outside metals, a quarter of the coverage moved a line by 0.14 to 0.37 eV, or 14 to 27% of the species' change to the vacuum level. A line also depends on its structure: bonds 0.02 Å shorter moved one molecule's Hf 4f by 0.22 eV.", "substrate": {"about": "Its own lines are of a hole in a supercell of 64 atoms of the bulk crystal, at the slab's calculated lattice. The scales' crystals have lattices of their own, so even a pure metal's line can differ a little from the one that sets its scale.", "binding_energy_eV": {"W 4f7/2": {"r²SCAN": 31.39, "RPBE": 31.39, "PBEsol": 31.39}}, "clean_face's_work_function_eV": {"r²SCAN": 4.92, "RPBE": 4.68, "PBEsol": 4.92}, "work_function_with_the_species_in_r²SCAN_eV": 4.86}, "lines": [{"line": "F 1s", "atom": "F1", "which_is": "F, bonded to 3 W of the surface", "atoms_like_it_with_itself": 1, "bond_lengths_ang": {"surface W": [2.11, 2.32, 2.32]}, "height_over_the_clean_face's_outermost_heavy_atom_ang": 1.5, "binding_energy_eV": {"r²SCAN": 684.83, "RPBE": 684.8, "PBEsol": 684.92}, "shifts": [{"from": "free HF's F bonded to H", "eV": {"r²SCAN": -4.56, "RPBE": -4.83, "PBEsol": -4.47}, "initial-state_part_in_r²SCAN_eV": 1.26, "final-state_part_in_r²SCAN_eV": -5.82}], "in_r²SCAN": {"bader_charge_without_and_with_the_hole_e": [-0.75, -0.09], "species'_gain_of_bader_electrons_with_the_hole": 0.34, "correction_for_the_hole's_images_already_included_eV": 0.0}}, {"line": "W 4f7/2", "atom": "W2", "which_is": "surface W bonded to 10 W, and to F of the species", "atoms_like_it_with_itself": 3, "bond_lengths_ang": {"W": "2.67 to 3.20", "species F": [2.32]}, "height_over_the_clean_face's_outermost_heavy_atom_ang": 0.0, "binding_energy_eV": {"r²SCAN": 31.34, "RPBE": 31.34, "PBEsol": 31.35}, "shifts": [{"from": "the substrate's own line", "eV": {"r²SCAN": -0.05, "RPBE": -0.05, "PBEsol": -0.04}, "initial-state_part_in_r²SCAN_eV": 0.16, "final-state_part_in_r²SCAN_eV": -0.21}], "in_r²SCAN": {"bader_charge_without_and_with_the_hole_e": [0.11, -0.43], "correction_for_the_hole's_images_already_included_eV": 0.0}}, {"line": "W 4f7/2", "atom": "W3", "which_is": "surface W bonded to H and 10 W", "atoms_like_it_with_itself": 3, "bond_lengths_ang": {"H": [2.04], "W": "2.70 to 3.18"}, "height_over_the_clean_face's_outermost_heavy_atom_ang": 0.0, "binding_energy_eV": {"r²SCAN": 31.21, "RPBE": 31.21, "PBEsol": 31.22}, "shifts": [{"from": "the substrate's own line", "eV": {"r²SCAN": -0.18, "RPBE": -0.18, "PBEsol": -0.17}, "initial-state_part_in_r²SCAN_eV": -0.01, "final-state_part_in_r²SCAN_eV": -0.17}], "in_r²SCAN": {"bader_charge_without_and_with_the_hole_e": [0.07, -0.5], "range_of_the_like_atoms'_initial-state_shifts_from_this_one_eV": [-0.07, 0.0], "correction_for_the_hole's_images_already_included_eV": 0.0}}], "agreement_of_the_functionals": {"shifts_whose_sign_they_agree_on": 2, "shifts_whose_sign_they_disagree_on": 0, "other_shifts_within_0.1_eV_of_zero_in_one_or_more": 1, "their_mean_span": "0.12 eV, or 8% of the shifts' mean size"}, "clean_face's_top_atoms'_binding_energies_in_r²SCAN_eV": ["W bonded to 10 W, 0.0 Å deep: 31.16", "W bonded to 14 W, 2.2 Å deep: 31.40"], "structure": {"about": "In Å, with z along the outward normal. The atoms with lines are numbered, and the rest of the species and the slab's nearest atoms follow.", "cell_ang": [[10.951, 0.0, 0.0], [-3.65, 10.325, 0.0], [0.0, 0.0, 19.0]], "atoms": ["F1 0.00 0.00 0.00", "W2 0.24 1.79 -1.46", "W3 -5.23 1.75 -1.47", "H -3.78 2.67 -0.38", "W 1.23 -0.87 -1.48", "W -1.61 -0.82 -1.46", "W -0.65 4.31 -1.50", "W 1.17 3.04 -3.66", "W -4.30 3.04 -3.65", "W -0.65 0.46 -3.64", "W -6.13 0.46 -3.66", "W -7.94 1.77 -1.50", "W -2.51 1.77 -1.49", "W -4.28 -0.83 -1.50", "W -6.16 4.36 -1.49", "W -1.56 3.04 -3.66", "W -7.04 3.04 -3.65", "W -3.39 0.46 -3.66", "W 2.08 4.34 -1.49", "W -7.05 -0.81 -1.50", "W 2.08 0.46 -3.65", "W -3.40 4.35 -1.47"]}, "run_times": ["the ground state of a slab in VASP, in PBEsol and then RPBE and then r²SCAN (66 atoms): 2,754 s on 16 vCPUs (AMD EPYC).", "a core hole of a slab in VASP, in PBEsol and then RPBE and then r²SCAN, 3 runs (66 atoms): 4,481 to 4,965 s each on 16 vCPUs (AMD EPYC, Intel Xeon)."]}